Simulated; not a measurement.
{"formula": "Tb3Cu4Si4", "space_group": "Immm", "property": "relaxed structure and formation energy", "method": {"name": "r²SCAN", "program": "our DFT code", "known_error": "On compounds of trivalent lanthanides with 4f in the core in our tests, it missed measured volumes by 1.5% and five formation enthalpies by 0.1 eV per atom on average. Its competing phases and elements may have used one too. Put on one zero, their energies agreed within 0.13 meV per atom in nine of ten, but about one magnetic run in fifty ended in another state."}, "notes": ["A learned potential took the relaxation's first steps, and DFT finished it. No distortion of lower symmetry was looked for, except any that an order of spins or orbitals brings, so the crystal may be unstable against one.", "The hull is built from a list of measured and predicted phases of these elements, in the same method. Most of those were relaxed by a learned potential and then loosely by DFT, which in a few left the potential's cell as it was.", "The states at the Fermi level are averaged over about 0.1 eV.", "A label such as Tb1 counts that element's sites, in the structure's order.", "The formation energy is relative to hcp Tb (taken without spin, though weak 5d moments would lower it by about 20 meV per atom), fcc Cu and diamond Si.", "A real form can lie above another if it is made at high pressure or temperature. DFT can also misrank two forms, as r²SCAN puts rutile above anatase, and hcp Co above bcc.", "Tb is calculated as trivalent, with its 4f electrons held in the core, so their moment and levels are left out. Its PAW file is pslibrary's, regenerated with an added f projector that was set by agreement with VASP.", "Holding 4f in the core leaves false steps in formation energy from one lanthanide to the next. The energy above the hull mostly cancels these steps. A frozen 4f shell overstates the lanthanides' contraction. In our r²SCAN tests against measured cells, insulators' volumes were typically 2% too large with Pr or Nd and 1 to 2% too small with Dy to Tm, against 0.5% too large with Y, La or Lu."], "caution": "Some of these results are doubtful; see the notes after them.", "structure": {"cell": {"a": 4.137, "b": 6.521, "c": 13.692}, "sites": [["Tb", "2a", 0, 0, 0], ["Tb", "4j", 0.5, 0, 0.3692], ["Cu", "8l", 0, 0.3105, 0.3317], ["Si", "4h", 0, 0.1841, 0.5], ["Si", "4i", 0, 0, 0.2158]], "relaxed_in": "r²SCAN", "before_relaxation": {"source": "a measured one from the Crystallography Open Database", "space_group": "Immm", "cell": {"a": 4.121, "b": 6.524, "c": 13.68}, "sites": [["Tb", "2a", 0, 0, 0], ["Tb", "4j", 0.5, 0, 0.377], ["Cu", "8l", 0, 0.316, 0.331], ["Si", "4h", 0, 0.162, 0.5], ["Si", "4i", 0, 0, 0.215]]}}, "values": {"formation_energy_eV_per_atom": -0.686, "energy_above_hull_meV_per_atom": 13, "band_gap_eV": 0.0, "states_at_fermi_level_per_eV_per_atom": 0.2, "unenhanced_sommerfeld_coefficient_mJ_per_K2_per_mol_of_atoms": 0.47, "density_g_per_cm3": 7.58, "volume_Å3_per_atom": 16.79, "magnetic_order_without_4f_moments": "none", "dimensions_of_bonding": 3, "is_polar": false, "nearest_neighbours_Å": {"Si–Si": 2.4, "Cu–Si": 2.45, "Tb–Si": 2.92, "Tb–Cu": 2.94}, "neighbours": {"Tb1": "6 Si (4 at 2.92 and 2 at 2.96 Å), 8 Cu at 3.33 Å and 4 Tb at 3.72 Å", "Tb2": "6 Cu (4 at 2.94 and 2 at 3.02 Å), 6 Si (2 at 2.95 and 4 at 2.99 Å) and 3 Tb (1 at 3.58 and 2 at 3.72 Å) [2 more Si at 3.46 Å]", "Cu": "4 Si (1 at 2.45, 2 at 2.50 and 1 at 2.57 Å), 1 Cu at 2.47 Å and 5 Tb (2 at 2.94, 1 at 3.02 and 2 at 3.33 Å) [2 more Cu at 3.15 Å]", "Si1": "1 Si at 2.40 Å, 2 Cu at 2.45 Å and 6 Tb (2 at 2.92 and 4 at 2.99 Å)", "Si2": "6 Cu (4 at 2.50 and 2 at 2.57 Å) and 3 Tb (2 at 2.95 and 1 at 2.96 Å) [2 more Tb at 3.46 Å]"}, "lowest_mixture_of_other_formulas": [{"formula": "TbCuSi", "space_group": "P6_3/mmc", "share_of_atoms": 0.545, "formation_energy_eV_per_atom": -0.741, "structure_is_from": "the Materials Project"}, {"formula": "TbCu2Si2", "space_group": "I4/mmm", "share_of_atoms": 0.455, "formation_energy_eV_per_atom": -0.647, "structure_is_from": "the Materials Project"}], "energy_above_that_mixture_meV_per_atom": 13}, "measured": ["Measured at an unlisted temperature: a = 4.121 Å, b = 6.524 Å and c = 13.680 Å (Wawrzyńska et al., Solid State Communications 126, 527, 2003; COD 1532699). The relaxed volume is 0.4% larger. In the measured cell, the relaxed fractional coordinates put every atom within 0.15 Å of its measured place. One Si atom's nearest neighbours in the measured crystal include Si at 2.11 Å, and in the relaxed one those two lie 2.40 Å apart.", "The measured magnetic order is antiferromagnetic, by neutron diffraction, on a powder (Wawrzyńska and Szytuła, Materials Science-Poland, 2006). The calculation holds the 4f electrons of Tb in the core, and so leaves out their moments.", "A real order can be non-collinear, or repeat over a longer distance than any of the few arrangements that are calculated.", "Measured: volume 16.72 Å³/atom (diffraction)."], "notes_on_the_results": {"notes": ["Another structure of this formula, one from Alexandria in space group Immm too but with its atoms arranged differently, lies 13 meV per atom below the crystal. That structure has a formation energy of −0.699 eV per atom and 17.3 Å³ per atom, and is listed with 11 atoms in its primitive cell. On its own mesh of k-points, that structure's gap is zero in r²SCAN.", "The relaxed crystal is itself among the listed phases, one from the Materials Project, and the Materials Project or the COD lists a sample in its space group.", "No lower state came from starting with parallel spins."]}, "run_times": {"relaxation_and_ground_state": ["Our DFT code, r²SCAN single point, 5 runs (11 atoms): from 15 s (200 k-points, light settings) to 35 s (480 k-points) on 4 vCPUs (AMD EPYC), summing to 1.9 min.", "Our DFT code, r²SCAN relaxation, 2 runs (11 atoms): 11 s (192 k-points, 5 steps) and 14 s (480 k-points, 4 steps) on 16 vCPUs (AMD EPYC).", "Our DFT code, r²SCAN single point with band energies (11 atoms, 240 k-points, bands at 193 k-points): 12 s on 16 vCPUs (AMD EPYC).", "Together these used 17 vCPU-minutes."]}}